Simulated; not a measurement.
{"formula": "Zn5Se4S", "space_group": "P3m1", "property": "Seebeck coefficient against doping and temperature", "of": {"carriers": "holes"}, "method": {"name": "Boltzmann equation at a constant relaxation time, on HSE06's bands with spin–orbit coupling, as our own script fitted them to its levels and r²SCAN's", "program": "The DFT code and BoltzTraP2 26.3.1", "known_error": "In our only tests with gaps over 1 eV in r²SCAN, on three oxides and TiCoSb, whose gaps reach 2.2 eV, it fell short of all 14 measured coefficients, typically by a third. Our checks add no k-points between the lines that a note describes, so a value can occasionally be off by several times what they show, above all where many bands cross near an edge, as in a supercell."}, "notes": ["Each mass is that of one parabolic band with as many holes and the same conductivity or Seebeck coefficient.", "While one sign of carrier conducts, the coefficient depends on how the relaxation time changes with energy, and not on its length. The second set of values has scattering in proportion to the density of states, which in doped crystals missed measurements by more, nearly always falling short, and sometimes had the wrong sign.", "Doping only moves the Fermi level in the static crystal's bands, which is crude at 10²¹ per cm³. Phonon drag and polarons are left out, and whether the crystal can be so doped or so heated isn't calculated.", "The remaining notes are on the crystal's structure and ground state.", "The gap in r²SCAN is typically 20 to 30% too narrow, by our tests."], "caution": "Some of these results are doubtful; see the notes after them.", "values": {"net_doping_per_cm3": [1e+18, 1e+19, 1e+20, 1e+21], "seebeck_coefficient_microvolt_per_K": {"300 K": [380, 191, 97, 38], "600 K": [518, 326, 176, 75], "900 K": [611, 415, 239, 111]}, "seebeck_coefficient_with_scattering_by_density_of_states_microvolt_per_K": {"300 K": [338, 140, 22, 12], "600 K": [427, 232, 79, 26], "900 K": [499, 304, 133, 44]}, "seebeck_coefficient_by_axis_microvolt_per_K": {"a": {"300 K": [380, 190, 95, 37], "600 K": [516, 324, 174, 73], "900 K": [608, 412, 237, 108]}, "c": {"300 K": [null, null, 232, 58], "600 K": [697, 496, 272, 116], "900 K": [735, 535, 330, null]}}, "conductivity_over_relaxation_time_1e18_per_ohm_m_s": {"300 K": [0.042, 0.38, 2.4, 21], "600 K": [0.029, 0.28, 2.4, 21], "900 K": [0.025, 0.24, 2.3, 21]}, "conductivity_over_relaxation_time_by_axis_1e18_per_ohm_m_s": {"a": {"300 K": [0.063, 0.57, 3.5, 30], "600 K": [0.043, 0.42, 3.5, 30], "900 K": [0.036, 0.36, 3.3, 29]}, "c": {"300 K": [null, null, 0.093, 2.6], "600 K": [0.00093, 0.0098, 0.14, 2.8], "900 K": [0.0016, 0.016, 0.19, null]}}, "fermi_level_below_the_valence_band_top_eV": {"300 K": [-0.06, 0.0, 0.12, 0.38], "600 K": [-0.19, -0.06, 0.09, 0.37], "900 K": [-0.34, -0.16, 0.04, 0.35]}, "conductivity_mass_in_electron_masses": {"300 K": [0.67, 0.74, 1.2, 1.3], "600 K": [0.97, 1.0, 1.2, 1.4], "900 K": [1.1, 1.2, 1.2, 1.4]}, "seebeck_mass_in_electron_masses": {"300 K": [0.41, 0.41, 0.75, 1.3], "600 K": [0.6, 0.63, 0.83, 1.3], "900 K": [0.83, 0.84, 0.96, 1.4]}, "highest_power_factor_over_relaxation_time_1e10_W_per_m_K2_s": {"300 K": 3.0, "600 K": 12, "900 K": 25}, "doping_at_that_power_factor_per_cm3": {"300 K": 9e+20, "600 K": 1e+21, "900 K": 1e+21}, "seebeck_coefficient_at_that_power_factor_microvolt_per_K": {"300 K": 40, "600 K": 75, "900 K": 111}, "with_a_coefficient_of_at_least_100_microvolt_per_K": {"highest_power_factor_over_relaxation_time_1e10_W_per_m_K2_s": {"300 K": 2.0, "600 K": 11}, "doping_at_that_power_factor_per_cm3": {"300 K": 8e+19, "600 K": 5e+20}, "seebeck_coefficient_at_that_power_factor_microvolt_per_K": {"300 K": 100, "600 K": 101}}, "gap_of_these_bands_eV": 2.33}, "structure": {"cell": {"a": 3.962, "c": 32.532}, "sites": [["Zn", "1a", 0, 0, 0], ["Zn", "1a", 0, 0, 0.1954], ["Zn", "1a", 0, 0, 0.3905], ["Zn", "1a", 0, 0, 0.5936], ["Zn", "1a", 0, 0, 0.7967], ["Zn", "1b", "1/3", "2/3", 0.0934], ["Zn", "1b", "1/3", "2/3", 0.2888], ["Zn", "1b", "1/3", "2/3", 0.4921], ["Zn", "1b", "1/3", "2/3", 0.6952], ["Zn", "1b", "1/3", "2/3", 0.8982], ["Se", "1a", 0, 0, 0.1197], ["Se", "1a", 0, 0, 0.3151], ["Se", "1a", 0, 0, 0.5182], ["Se", "1a", 0, 0, 0.7213], ["Se", "1a", 0, 0, 0.9243], ["Se", "1b", "1/3", "2/3", 0.4166], ["Se", "1b", "1/3", "2/3", 0.6197], ["Se", "1b", "1/3", "2/3", 0.8228], ["S", "1b", "1/3", "2/3", 0.0215], ["S", "1b", "1/3", "2/3", 0.2169]], "relaxed_in": "r²SCAN", "starting_structure": "a calculated one from the Alexandria database"}, "ground_state": {"method": "r²SCAN", "program": "dft", "energy_above_hull_meV_per_atom": 12, "magnetic_order": "none"}, "notes_on_the_results": {"notes": ["The bands are r²SCAN's, corrected by a fit to HSE06's own levels at 34 k-points. Near the edges the fit misses a point that is left out of it by about 2 meV, on average.", "The bands have a gap of 2.33 eV, against a gap of 1.80 eV in r²SCAN with spin–orbit coupling.", "The sums count the calculated bands' states within 1.2 eV of the band edges, with BoltzTraP2's limit on the Fermi function's argument (fd._FD_XMAX) set to 60. For the second set, our script finds the mean squared velocity at each energy in bins of 0.005 meV, on up to eight randomly shifted k-meshes.", "BoltzTraP2 interpolated the bands from 225 k-points that symmetry leaves distinct, and misses further points near the edges by about 1 meV. The crystal's lattice planes lie up to 32.5 Å apart, so each k-point near a band edge was put on a line of 16 across the zone, at right angles to those planes. As a check, the sums were repeated with lines of half as many, and with a Fourier series that is smoother from one line to the next, each time with other random shifts. That changes the given tables of Seebeck coefficients and conductivities by 5% or less, with a coefficient's size taken as at least 86 μV/K and at most 500. Any that it changes by over 5%, or doesn't give, is null, as is an axis's coefficient wherever its conductivity is. So is any mass or power factor that rests on one, or itself changes by over 10%, or whose best doping isn't settled. The values along an axis are null wherever it conducts under 2% as well as the best, since the fit's errors of a few meV can exceed the bands' own dispersion along it.", "The values without an axis are for grains of all orientations side by side. It can conduct under 5% as well along c as it does at best, so the coefficient there is of little use.", "The highest power factor is sought among the dopings of 10¹⁷ to 10²¹ per cm³ that give the coefficient the carriers' own sign, and leave the Fermi level within 0.5 eV of the gap. At 600 and 900 K it is still rising at one of those limits. At 300 and 600 K its coefficient is under 100 μV/K in size, so the carriers' own conduction of heat would leave a poor thermoelectric."]}, "run_times": {"this_property": ["r²SCAN+SOC single point with band energies, 5 runs (20 atoms, 36 k-points): from 12 s (bands at 3 k-points) to 60 s (bands at 13 k-points) on 16 vCPUs, summing to 3.4 min.", "Gaussian-process model of a hybrid's correction to the bands, 3 runs: 1 to 2 s each on 4 vCPUs (AMD EPYC), summing to 4 s.", "HSE06+SOC single point with band energies, 5 runs (20 atoms, 25 k-points, light settings): from 24 min to 29 min (both of those: bands at 6 k-points) on 16 vCPUs (Intel Xeon), summing to 2.3 h.", "r²SCAN+SOC single point with band energies, 4 runs (20 atoms, 36 k-points): from 74 s (bands at 47 k-points) to 3.0 min (bands at 46 k-points) on 16 vCPUs (Intel Xeon), summing to 9.8 min.", "BoltzTraP2, band interpolation and Boltzmann transport, 3 runs (20 atoms, 48 bands): from 72 s (121 irreducible k-points) to 3.4 min (225 irreducible k-points) on 4 vCPUs (AMD EPYC), summing to 7.8 min.", "Together these used 40 vCPU-hours."]}}